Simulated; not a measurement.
{"property": "local vibrational modes of a defect", "host": "bulk 2H-WSe₂", "formula": "WSe2", "defect": "O on a site of Se paired with an interstitial H", "symbol": "O_Se–H_i", "charge": "+1", "space_group_of_the_host": "P6_3/mmc", "series": ["Local modes of an interstitial H paired with another defect, in bulk 2H-WSe₂", "Local modes of O_Se–H_i in bulk 2H-WSe₂, by charge", "Local modes of O_Se–H_i(+1) across hosts"], "method": "Every value is calculated by DFT, and not measured, in the plane-wave PAW program VASP 6.6.1, and is in the meta-GGA r²SCAN unless it's under another method's name. The cell has 72 sites, on the measured lattice (Schutte et al., Journal of Solid State Chemistry, 1987, doi:10.1016/0022-4596(87)90057-0), with one mean-value k-point, a cutoff of 500 eV and the PAW files H_GW, O_GW_new, Se_GW and W_sv_GW. Its charge has a uniform background, and its forces no correction for that. Each run began with a rough one in PBEsol, from neutral atoms, whose mismatch in charge can set off a BRMIX warning there. The form and spin that it starts from were the lowest at this charge in HSE06, in a search of many sites, shapes and spins in our DFT code, on an earlier build, in which this charge is stable for some Fermi levels. That leaves out states whose carrier spreads into the host's bands. Such a search misses a lower form in about 4% of cases. r²SCAN relaxed that start, and moved each light atom (H#2 and O#1) by ±0.02 Å along three axes. The other force constants began as the perfect supercell's in r²SCAN, with guessed springs for new bonds. Those that a local mode needs were then calculated, by further moves along it, until at least 95% of it lay along calculated moves. That analysis is by our own code. To compare methods, the screened hybrid HSE06 and the GGAs PBEsol and RPBE were each set to relax the defect in that cell, and to move it there along the highest of those modes, up to three (only the highest of a degenerate set), allowing for a small change in their shape. All keep that one lattice. Each method's own would change its values. A stretch's anharmonic levels solve Schrödinger's equation on r²SCAN's curve along that mode alone. That leaves out its coupling to bends, rotation and the neighbours' own motion, which matters most for H between two atoms or in a strong hydrogen bond. There is no dispersion term, spin–orbit coupling, temperature or zero-point expansion of the lattice.", "lab_check": "For modes of H, r²SCAN passed a check against 43 measured lines, mostly stretches, in Si, Ge, III–V and II–VI compounds and oxides. Taking the anharmonic fundamental where one is given, it was 3.3% off on average and 12% at worst, and its changes between defects in one host were 15% off, with the right sign in all 61 that were over 3%. Ten of those stretches have only a harmonic value, which was 5% too high on average. With the same anharmonic shifts, HSE06 was about 4% off (mostly too high), PBEsol 6% (mostly too low) and RPBE 3%. For modes of heavier atoms, r²SCAN passed a check against 45 measured lines in semiconductors, with none in an oxide. It found no mode for one. Its harmonic values of the rest were 2.0% off on average and 9% at worst, and its changes between defects in one host were 8% off, with the right sign in 269 of the 270 that were over 3%. HSE06 was about 2% off, and PBEsol and RPBE 3 to 4% too low. Over both H and heavier atoms, 45 isotope shifts were 4.6% off. Most of the measured lines were read in abstracts, reviews and tables, and no mode in a gap of the host's bands was among them.", "known_error": "In 95 defects in oxides, nitrides and other crystals with wide gaps, a cell of about twice this size changed local modes by 0.5% on average and 2.6% at most, but for one that relaxed otherwise. A 2×2×2 k-mesh changed those of about 120 defects by 0.2% on average and 3% at most. Harder PAW files at 950 eV changed 115 defects' modes by 0.5% on average and 7% at most. Moving every atom changed three defects' by at most 0.2%. A mode near a band's edge can count as local in one cell and not in another, and one can be missed if it's weakly localised, above all in a gap, or if it lies mostly on a displaced neighbour. Under 1,000 cm⁻¹ HSE06's values, which come from its forces, are now and then rough. ", "definitions": "A local mode here lies outside the perfect crystal's phonon bands (over 1% above their top, or in a gap and 2.5% clear of them), and has at least 30% of its kinetic energy on the light atoms and their neighbours. The defect's other atoms may have modes of their own, which are given apart, and only where they were calculated and lie over 2% above the bands. The point group is that of the atoms within about 3 Å of the defect, to 0.05 Å. Modes that it makes degenerate are given as one, at their mean, since the cell's shape and its k-points can split them, and can lower the point group too. Wavenumbers are harmonic unless they're called anharmonic, and are for each element's commonest isotope. Whether a mode shows in infrared absorption or Raman scattering isn't calculated. A light atom's force constants and own wavenumbers are with every other atom held, along its three principal axes, and aren't lines of a spectrum. Its quartiles are those of the wavenumbers among which its kinetic energy along that axis is shared once all atoms move. Inside the host's bands these are rough, since they rest mostly on the perfect crystal's force constants, and are no sharp lines. A small v is a vacancy.", "notes": ["In its shape's description a list of an atom's neighbours stops at twelve, so more can lie within its range of lengths."], "structure_in_r²SCAN": {"shape": "One O lies 0.55 Å from a 3-fold site of Se, with 1 H at 0.97 Å and 3 W at 2.18 to 2.19 Å. One H lies between the sites, with 1 O at 0.97 Å, 3 W at 2.82 Å and 8 Se at 3.26 to 3.31 Å. Those two atoms are 0.97 Å apart.", "point_group": "C3v", "atoms_Å": {"O#1": "0.000 0.000 0.000", "H#2": "-0.001 0.001 0.972", "W#3": "-0.002 1.858 -1.149", "W#4": "-1.609 -0.929 -1.150", "W#5": "1.610 -0.932 -1.146"}, "largest_force_left_eV/Å": 0.006}, "electrons_in_r²SCAN": {"net_spin_μB": 0, "least_gap_within_one_spin_at_the_k_point_eV": 1.53, "energies_of_other_net_spins_above_it_unrelaxed_eV": {"2 μB": 1.54}}, "top_of_the_host's_phonon_bands_in_r²SCAN": "313 cm⁻¹, from the force constants of a perfect cell of 120 sites. Those lack the long-range field of the longest longitudinal optical waves, which may lie higher, or in a gap. Without that field a gap among the optical bands can also close, and a mode in it then isn't listed.", "local_modes": [{"r²SCAN_wavenumber_cm⁻¹": 3624, "degeneracy": 1, "lies": "1057% above the host's phonon bands", "motion": "It mainly stretches O#1–H#2.", "shares_of_its_kinetic_energy": {"H#2": 0.94, "O#1": 0.06}, "moves_for_a_longest_of_1": {"O#1": "0.00 0.00 -0.06", "H#2": "0.00 0.00 1.00"}, "changes_of_bonds_with_those_moves": {"O#1–H#2": 1.06}, "direction_of_H#2's_move": "0° from the c axis", "isotopes_in_r²SCAN": [{"change": "D in place of H at H#2", "wavenumber_cm⁻¹": 2639, "shift_cm⁻¹": -984.5, "ratio_of_H's_to_D's": 1.373}, {"change": "¹⁸O in place of ¹⁶O at O#1", "wavenumber_cm⁻¹": 3612, "shift_cm⁻¹": -12.0}], "anharmonic_in_r²SCAN": {"fundamental_cm⁻¹": 3437, "change_from_the_harmonic_%": -5.2, "first_overtone_cm⁻¹": 6673, "fundamental_with_D_cm⁻¹": 2541, "ratio_of_H's_to_D's": 1.352, "change_in_O#1–H#2_in_Å_and_energy_in_eV": ["-0.252 2.913", "-0.126 0.500", "0.000 0.000", "0.126 0.272", "0.252 0.826", "0.378 1.421", "0.504 1.938"]}, "by_method_cm⁻¹": {"r²SCAN": 3624, "HSE06": 3705, "PBEsol": 3484, "RPBE": 3562}, "methods'_range_as_%_of_their_mean": 6.1}, {"r²SCAN_wavenumber_cm⁻¹": 798, "degeneracy": 2, "split_in_this_cell_into_cm⁻¹": [799, 797], "lies": "155% above the host's phonon bands", "motion": "H#2 moves across its bond to O#1: a bend, or wag.", "shares_of_its_kinetic_energy": {"H#2": 0.88, "O#1": 0.12}, "isotopes_in_r²SCAN": [{"change": "D in place of H at H#2", "wavenumber_cm⁻¹": 607, "shift_cm⁻¹": -191.2, "ratio_of_H's_to_D's": 1.315}, {"change": "¹⁸O in place of ¹⁶O at O#1", "wavenumber_cm⁻¹": 793, "shift_cm⁻¹": -5.1}], "by_method_cm⁻¹": {"r²SCAN": 799, "HSE06": 816, "PBEsol": 756, "RPBE": 762}, "methods'_range_as_%_of_their_mean": 7.7}, {"r²SCAN_wavenumber_cm⁻¹": 479, "degeneracy": 1, "lies": "53% above the host's phonon bands", "shares_of_its_kinetic_energy": {"O#1": 0.88, "H#2": 0.06}, "moves_for_a_longest_of_1": {"O#1": "0.00 0.00 1.00", "H#2": "-0.02 0.00 1.00"}, "changes_of_bonds_with_those_moves": {"O#1–W#3": 0.57, "O#1–W#5": 0.56, "O#1–W#4": 0.56}, "direction_of_O#1's_move": "0° from the c axis", "isotopes_in_r²SCAN": [{"change": "D in place of H at H#2", "wavenumber_cm⁻¹": 466, "shift_cm⁻¹": -12.9, "ratio_of_H's_to_D's": 1.028}, {"change": "¹⁸O in place of ¹⁶O at O#1", "wavenumber_cm⁻¹": 455, "shift_cm⁻¹": -24.2}], "by_method_cm⁻¹": {"r²SCAN": 479, "HSE06": 487, "PBEsol": 472, "RPBE": 457}, "methods'_range_as_%_of_their_mean": 6.4}, {"r²SCAN_wavenumber_cm⁻¹": 400, "degeneracy": 2, "split_in_this_cell_into_cm⁻¹": [402, 398], "lies": "28% above the host's phonon bands", "shares_of_its_kinetic_energy": {"O#1": 0.83, "H#2": 0.11, "W#4": 0.02}, "isotopes_in_r²SCAN": [{"change": "D in place of H at H#2", "wavenumber_cm⁻¹": 374, "shift_cm⁻¹": -26.3, "ratio_of_H's_to_D's": 1.07}, {"change": "¹⁸O in place of ¹⁶O at O#1", "wavenumber_cm⁻¹": 381, "shift_cm⁻¹": -19.2}]}], "light_atoms_in_r²SCAN": [{"atom": "H#2", "neighbours_Å": {"O#1": 0.972}, "principal_axes": [{"axis": "0.00 0.00 1.00", "force_constant_eV/Å²": 45.8, "own_wavenumber_cm⁻¹": 3517, "quartiles_cm⁻¹": [3620, 3620, 3620]}, {"axis": "0.86 -0.51 0.00", "force_constant_eV/Å²": 2.15, "own_wavenumber_cm⁻¹": 762, "quartiles_cm⁻¹": [800, 800, 800]}, {"axis": "0.51 0.86 0.00", "force_constant_eV/Å²": 2.14, "own_wavenumber_cm⁻¹": 760, "quartiles_cm⁻¹": [800, 800, 800]}], "harmonic_zero_point_energy_saved_by_D_meV": 89}, {"atom": "O#1", "neighbours_Å": {"H#2": 0.972, "W#3": 2.184, "W#5": 2.185, "W#4": 2.185}, "principal_axes": [{"axis": "0.00 0.00 1.00", "force_constant_eV/Å²": 57.9, "own_wavenumber_cm⁻¹": 992, "quartiles_cm⁻¹": [480, 480, 480]}, {"axis": "-0.68 0.73 0.00", "force_constant_eV/Å²": 12.4, "own_wavenumber_cm⁻¹": 459, "quartiles_cm⁻¹": [400, 400, 400]}, {"axis": "0.73 0.68 0.00", "force_constant_eV/Å²": 12.2, "own_wavenumber_cm⁻¹": 456, "quartiles_cm⁻¹": [400, 400, 400]}]}], "bonds_by_method_Å": {"O#1–H#2": {"r²SCAN": 0.972, "HSE06": 0.968, "PBEsol": 0.985, "RPBE": 0.977}}, "host_crystal": {"primitive_cell_Å": ["3.2820 0.0000 0.0000", "-1.6410 2.8423 0.0000", "0.0000 0.0000 12.9600"], "supercell_matrices": {"72 sites": [[-2, 2, 0], [-4, -2, 0], [1, 0, 1]]}}, "run_times": ["r²SCAN relaxation, force constants and local modes, in VASP, in the small cell (73 atoms): 1,395 s on 32 vCPUs (AMD EPYC).", "HSE06 relaxation and displacements, in VASP, in the small cell (73 atoms): 3,694 s on 32 vCPUs (AMD EPYC).", "PBEsol relaxation and displacements, in VASP, in the small cell (73 atoms): 630 s on 16 vCPUs (Intel Xeon).", "RPBE relaxation and displacements, in VASP, in the small cell (73 atoms): 867 s on 16 vCPUs (AMD EPYC).", "r²SCAN single point at another spin, in VASP, in the small cell (73 atoms): 126 s on 32 vCPUs (AMD EPYC)."]}